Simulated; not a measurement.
{"formula": "V5Mo4Al", "space_group": "P4/mmm", "property": "optical response and colour of a metal", "method": {"name": "r²SCAN", "program": "dft", "known_error": "In our tests on 21 metals, its reflectance near 633 nm missed the measured one by 4 percentage points in the median, but by 19 to 28 in copper, TiN and AuAl₂, and in an earlier test by 38 in VN."}, "notes": ["The spectrum is that of independent particles, without local fields or spin–orbit coupling. The free electrons' damping isn't calculated, but taken as 0.1 eV. The transitions between bands are smeared by 0.1 eV, and their lifetimes, which would smooth peaks and dips, are left out.", "A reflectance is a flat surface's at normal incidence, and the colour is that of its mirror reflection in daylight. They and ε are means over polarisations. The film is free-standing and has that mean ε, and the sunlight is AM1.5G. The sphere is far smaller than the wavelength, and a value for a range is a mean over photon energy. The dip is the lowest clear local minimum from 390 to 750 nm, and its place is only rough.", "These are the figures of the magnetic order that is given, and can change much with that order. The plasma energy and colour can be far off if the moments are false.", "The lowest plasmon is taken as the first energy at which ε₁ rises through zero with an ε₂ under 2, or under 5 if that zero is sharp. The strongest peak of energy loss can lie far higher. Over 8 eV ε₁ often grazes zero, so the plasmon can be many eV wide, and another zero could have counted. Its energy hasn't been tested against measurement."], "caution": "The crystal's structure or ground state is in some doubt; see the notes after the results.", "structure": {"cell": {"a": 3.094, "c": 15.016}, "sites": [["V", "1a", 0, 0, 0], ["V", "2g", 0, 0, 0.2008], ["V", "2g", 0, 0, 0.3965], ["Mo", "2h", 0.5, 0.5, 0.1014], ["Mo", "2h", 0.5, 0.5, 0.3047], ["Al", "1d", 0.5, 0.5, 0.5]], "relaxed_in": "r²SCAN", "starting_structure": "a calculated one from the Alexandria database"}, "values": {"unscreened_plasma_energy_of_free_electrons_eV": 3.92, "least_unscreened_plasma_energy_over_polarisations_eV": 2.05, "polarisation_of_plasmon_and_onset": "across c", "lowest_plasmon_eV": 11.71, "interband_onset_eV": null, "reflectance_percent": {"450 nm": 55, "550 nm": 59, "633 nm": 59, "650 nm": 60}, "permittivity_at_633_nm": {"ε1": -1.7, "ε2": 27}, "dip_in_reflectance": {"wavelength_nm": 400, "reflectance_percent": 54}, "interband_ε2": {"0.5 eV": 141, "0.75 eV": 93, "1 eV": 61, "1.25 eV": 49, "1.5 eV": 39, "2 eV": 27, "3 eV": 22, "5 eV": 14}, "plasmonic_quality_−ε1/ε2_at_633_nm": 0.06, "colour_CIELAB": {"L*": 81, "a*": -1, "b*": 3, "C*": 3}, "sunlight_absorbed_by_an_opaque_piece_percent": 35, "daylight_through_a_10_nm_film_percent": 16, "width_of_hyperbolic_range_eV": 0.0, "absorption_of_a_small_sphere_in_water_um2_per_um3": {"400 to 700 nm": 11, "700 to 1350 nm": 3.4}, "mean_interband_ε2_from_800_to_2500_nm": 71}, "ground_state": {"method": "r²SCAN", "program": "dft", "energy_above_hull_meV_per_atom": 33, "magnetic_order": "antiferromagnetic"}, "notes_on_the_results": {"notes": ["The free electrons' plasma energy is 3.92 eV (4.6 across c and 2.0 along c). The plasmon is given for light polarised across c, where the crystal conducts best. That polarisation's ε₁ first rises through zero at 1.14 eV, but with an ε₂ of 50 that is too damped to count as a plasmon. The lowest zero that is sharp, or has little loss, is the plasmon at 11.71 eV.", "Up to 8 eV, the mean ε₂ of the transitions between bands has a local peak of 5.8 at 7.3 eV. For light polarised across c, the ε₂ of the transitions between bands is already over 1 at 0.3 eV, the lowest energy that is looked at, so no onset is given. A clear window, in which it stays under 1 just above the plasmon, is looked for only where the plasmon lies under 5 eV.", "At 633 nm, depending on the polarisation, it reflects 59% across c and 61% along c, a contrast of 2 points.", "The absorption of a small sphere of it in water has no strong, clear peak between 0.5 and 5 eV, but rises to 31 μm² per μm³ by 5 eV. The sphere's plasmon needs ε₁ near −3.5 and a small ε₂.", "From 0.3 eV, the lowest energy that is looked at, to 0.81 eV, ε₁ is negative for one polarisation and positive for another, and that is the widest of several such stretches. But to count as hyperbolic it has to be larger in size than ε₂ in both, and no such range is 0.05 eV wide. Within that stretch it comes nearest at 0.47 eV, where ε is −66 + 154i across c and 81 + 185i along c.", "The remaining notes are on the crystal's structure and ground state.", "DFT often gives a metal weak moments that the real one lacks, so this one's may not be real."]}, "run_times": {"this_property": ["r²SCAN single point with independent-particle optics (10 atoms, 676 k-points, 338-point k-mesh for the optics, 153 bands, k·p interpolation between the k-points, spin-polarised): 94 s on 16 vCPUs (AMD EPYC)."]}}